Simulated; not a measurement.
{"formula": "Na2HTeSO5F3", "space_group": "P2_1/c", "property": "effective masses", "method": {"name": "r²SCAN without spin–orbit coupling or phonons, as the bare bands' conductivity masses, averaged over each edge's carriers at 300 K", "program": "The DFT code and BoltzTraP2 26.3.1", "known_error": "We have no test on bands as narrow as its holes', whose masses depend strongly on the functional, and whose real carriers often hop as small polarons, while in our tests the electrons' masses of 12 semiconductors were 8% off HSE06's."}, "notes": ["A carrier's mass is the harmonic mean over directions.", "The distance to the next band is the least at one k-point, among the states within 0.1 eV of the edge.", "A density-of-states mass gives the effective density of states at 300 K, and can lie under the conductivity mass where a band isn't parabolic.", "Spin–orbit coupling on its heavy atoms can change the masses markedly.", "Values are capped at 50 mₑ. A heavier mass is only rough, and the interpolation's noise can make it far too light.", "Coordinates of k are in the reciprocal axes of the conventional cell.", "The remaining notes are on the crystal's structure and ground state.", "The gap in r²SCAN is typically 20 to 30% too narrow, by our tests."], "values": {"electron_mass_mₑ": 2.2, "electron_masses_by_direction_mₑ": {"along b": 1.1, "along c": 2.6, "normal to the bc plane": "over 50"}, "electron_density_of_states_mass_mₑ": 4.0, "effective_density_of_conduction_states_at_300_K_per_cm3": 2e+20, "conduction_bottom_at": "Γ", "distance_to_the_next_conduction_band_eV": 0.05, "hole_mass_mₑ": 17, "hole_masses_by_direction_mₑ": {"at 7° from [101]": 11, "along b": 16, "at 23° from [10−1]": 32}, "hole_density_of_states_mass_mₑ": 12, "effective_density_of_valence_states_at_300_K_per_cm3": 1.1e+21, "valence_top_at": "near k = (0.16, 0, −0.22)", "distance_to_the_next_valence_band_eV": 0.0}, "structure": {"cell": {"a": 8.102, "b": 7.584, "c": 10.657, "beta": 88.85}, "sites": [["Na", "4e", 0.0722, -0.018, 0.2468], ["Na", "4e", 0.268, 0.7036, 0.0275], ["H", "4e", 0.4398, 0.13, 0.0764], ["Te", "4e", 0.3994, 0.0583, 0.786], ["S", "4e", 0.1339, 0.2387, 0.4957], ["O", "4e", -0.0071, 0.1906, 0.9277], ["O", "4e", 0.1046, 0.2631, 0.1322], ["O", "4e", 0.1799, 0.0642, 0.4468], ["O", "4e", 0.2801, 0.1344, 0.9742], ["O", "4e", 0.4506, 0.644, 0.3853], ["F", "4e", 0.199, 0.5826, 0.258], ["F", "4e", 0.3554, 0.6, 0.6831], ["F", "4e", 0.477, 0.5644, 0.1351]], "relaxed_in": "r²SCAN", "starting_structure": "a calculated one from the Materials Project"}, "ground_state": {"method": "r²SCAN", "program": "dft", "energy_above_hull_meV_per_atom": 4, "magnetic_order": "none"}, "notes_on_the_results": {"notes": ["Electrons, whose edge lies at Γ: 1.06 mₑ along b, 2.61 along c and 58 normal to the bc plane, with a harmonic mean of 2.24. Their density-of-states mass, with all bands and valleys, is 4.02 mₑ. At the edge's own wavevector, the next band lies 0.32 eV higher. Among the states within 0.1 eV of the edge, that vertical distance falls to about 0.05 eV.", "The valence band comes within 0.02 eV of its top at Γ too."]}, "run_times": {"this_property": ["r²SCAN single point with band energies, 7 runs (52 atoms, 18 k-points): from 10 s (bands at 2 k-points) to 1.7 min (bands at 320 k-points) on 16 vCPUs (AMD EPYC), summing to 6.5 min.", "BoltzTraP2, band interpolation and Boltzmann transport (52 atoms, 14 bands, 534 irreducible k-points): 14 s on 4 vCPUs (AMD EPYC).", "Together these used 1.8 vCPU-hours."]}}